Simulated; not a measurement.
{"property": "hyperfine couplings of a paramagnetic defect, as ESR and ENDOR would see them", "host": "crystalline InGaZnO₄, with Ga and Zn ordered in rows", "formula": "InGaZnO4", "defect": "N on a site of O next to Sn on a site of Ga", "symbol": "N_O–Sn_Ga", "charge": 1, "spin_S": "1/2", "lies_on": "site 3 of O's 4 kinds (2 Ga and 2 Zn at a mean 2.03 Å in the crystal)", "method": "Every coupling is calculated by DFT, and not measured, in the plane-wave PAW program VASP 6.6.1 (a patched build), with the tensors as in Szász, Hornos, Marsman and Gali (Phys. Rev. B 88, 075202). Each is under its method's name: the screened hybrid HSE06; DD-PBE0, an unscreened hybrid with a share of 1/ε∞ = 0.247 of exact exchange (with ε∞ from r²SCAN in our DFT code); the meta-GGA r²SCAN; or the GGA PBEsol. With less exact exchange a trapped carrier tends to spread further. The cell has 168 sites, on r²SCAN's lattice from our DFT code, with the Γ point alone, a cutoff of 405 eV and the PAW files Ga_d_GW, In_d, N, O, Sn_d_GW and Zn_GW. The starting structure and the spin came from an earlier search over sites, shapes and spins, in r²SCAN and HSE06 in our DFT code. HSE06 relaxed it at that spin, aiming at forces under 0.05 eV/Å. Each method was then made self-consistent at that one structure and spin, from HSE06's orbitals. The contact term includes VASP's perturbative term for the core's polarisation at N and O, which VASP finds with a GGA's potential in every method. It leaves out the frozen core's polarisation at Ga, In, Sn and Zn. The calculation is scalar-relativistic, with no spin–orbit coupling, and so has no g shift and no orbital term. It has no vibrations either. Nuclear spins, moments and abundances are from EasySpin's table, after Stone (IAEA INDC(NDS)-0658 and 0650). For Zn the quadrupole moment is from Stone's later table (INDC(NDS)-0833).", "lab_check": "For nuclei other than transition-metal guests' own, the method passed its check against 73 measured couplings of 45 centres: HSE06's median error in a coupling's size was 7%, with 65 within 30%. DD-PBE0's was 7%, r²SCAN's 10% and PBEsol's 19%. HSE06's median error in 16 measured quadrupole couplings' sizes was 8%, and 58 of 71 centres had the point group of their source's model. Signs weren't checked, and many of the measured values were read from abstracts or from others' tables. Another 8 measured centres have no finished calculation.", "known_error": "In tests in HSE06 on a few centres, the largest coupling of the atom with the most spin changed by up to 7% in a cell twice as large (5 centres, in SiC, AlN, Si₃N₄ and HfO₂), by up to 3% with a higher cutoff and finer grids (9 centres), and by under 1% when relaxed further (10). In the first two of those tests, weaker couplings changed by up to 11% and 6%. All of those were at the Γ point. For five more centres in smaller cells of InGaZnO₄, In₂O₃ and ZnO, three of them at a mean-value point, the higher cutoff and finer grids changed none by over 4%. In narrower gaps the spin reaches further, and the errors are larger: for Se⁺ in Si, in PBEsol, 512 sites on a mesh changed the nearest Si's coupling by about 20%, and a weaker one by over a factor of two. Each PAW file was tested on a few small radicals or free ions, against all-electron X2C in PySCF in the same functional, with the coupling's operator by our own code. Each isotope below has VASP's error in a for the worst test with s-like spin, and for the worst with pure p or d spin, whose a comes from polarisation alone, where there was such a test. Those errors are percentages of the all-electron HSE06 value, and a positive one lies on the side away from zero. With p or d spin, much of r²SCAN's and PBEsol's difference from HSE06 in a is this error in the core's treatment, so b and the atoms' spins compare the functionals more fairly. The field gradients weren't tested in that way. Quadrupole couplings of B, Zn, Ga, Ge and In may be somewhat off. Searching 61 defects again, with three times the random moves, found a lower state at 7 of their 183 stable charges (4%).", "definitions": "Couplings are for H = S·A·I, with the state's whole spin S, and include the sign of the isotope's magnetic moment. The isotropic part a is the contact term. The axial part b is half of the dipolar principal value of largest size, so an axial tensor has a + 2b along its axis and a − b across it. At g = 2, 28.0 MHz splits a line by 1 mT. Vzz is the electric field gradient's principal value of largest size, and η is |Vxx − Vyy|/|Vzz|. In the methods other than HSE06, b and Vzz are from the principal values whose axes lie nearest to HSE06's. An atom's spin is the net spin, in electrons, of all the space that is nearer to it than to any other atom, so a vacancy's is shared among its neighbours. The parts by angular momentum are those within its PAW sphere, which misses much of a diffuse orbital and can take in some of a neighbour's. Places are in Å from the defect's middle. They and the axes are in the Cartesian frame of the primitive cell below. A small v is a vacancy.", "structure_in_HSE06": {"in_words": "One N lies on a 4-fold site of O, with 1 Ga at 1.92 Å, 1 Zn at 1.98 Å and 1 Sn at 2.03 Å. One Sn lies on a 5-fold site of Ga, with 4 O at 1.96 to 2.14 Å and 1 N at 2.03 Å. Those two atoms are 2.03 Å apart.", "atoms_as_element_x_y_z_spin": ["N -0.87 0.51 -0.07 0.83", "Sn 0.87 -0.51 0.07 -0.01", "Ga -0.81 2.43 0.12 -0.01", "O 2.56 0.45 -0.21 0.00", "O 0.91 -2.49 -0.13 0.00", "Zn -2.53 -0.55 0.16 0.00", "O 0.86 -0.52 2.09 0.02", "O 0.89 -0.48 -2.07 0.02", "Zn -0.87 0.43 -2.58 0.02", "O -0.76 2.32 -2.10 0.05", "O -0.79 2.34 2.05 0.03", "O -2.42 -0.51 2.15 0.03", "O -2.53 -0.57 -2.25 0.02"]}, "spin_on_all_atoms_by_element": {"HSE06": {"Ga": -0.01, "In": 0.0, "N": 0.83, "O": 0.16, "Sn": -0.01, "Zn": 0.02}, "DD-PBE0": {"Ga": -0.01, "In": 0.0, "N": 0.83, "O": 0.16, "Sn": -0.01, "Zn": 0.02}, "r²SCAN": {"Ga": -0.01, "In": 0.0, "N": 0.79, "O": 0.19, "Sn": -0.01, "Zn": 0.03}, "PBEsol": {"Ga": 0.0, "In": 0.0, "N": 0.69, "O": 0.27, "Sn": -0.01, "Zn": 0.06}}, "isotopes": {"¹¹⁹Sn": {"I": "1/2", "γ/2π_MHz/T": -15.966, "natural_abundance_percent": 8.59, "tests_on_radicals": {"with s-like spin": {"all_electron_a_in_HSE06_MHz": -4108, "VASP's_error_percent": {"HSE06": -2, "r²SCAN": -3, "PBEsol": 4}}, "with pure p spin": {"all_electron_a_in_HSE06_MHz": -1134, "VASP's_error_percent": {"HSE06": -9, "r²SCAN": -22, "PBEsol": 8}}, "VASP's_error_in_b_in_HSE06_percent": 0}}, "¹⁴N": {"I": "1", "γ/2π_MHz/T": 3.078, "Q_barn": 0.02044, "natural_abundance_percent": 99.632, "tests_on_radicals": {"with s-like spin": {"all_electron_a_in_HSE06_MHz": 127, "VASP's_error_percent": {"HSE06": 2, "r²SCAN": 13, "PBEsol": 5}}, "with pure p spin": {"all_electron_a_in_HSE06_MHz": 26.2, "VASP's_error_percent": {"HSE06": 6, "r²SCAN": 67, "PBEsol": 22}}, "VASP's_error_in_b_in_HSE06_percent": 3}}, "⁶⁹Ga": {"I": "3/2", "γ/2π_MHz/T": 10.248, "Q_barn": 0.171, "natural_abundance_percent": 60.108, "tests_on_radicals": {"with s-like spin": {"all_electron_a_in_HSE06_MHz": 1783, "VASP's_error_percent": {"HSE06": -1, "r²SCAN": -3, "PBEsol": 0}}, "with pure p spin": {"all_electron_a_in_HSE06_MHz": -310, "VASP's_error_percent": {"HSE06": 22, "r²SCAN": 31, "PBEsol": 5}}, "VASP's_error_in_b_in_HSE06_percent": -2}}, "¹⁷O": {"I": "5/2", "γ/2π_MHz/T": -5.774, "Q_barn": -0.0256, "natural_abundance_percent": 0.038, "tests_on_radicals": {"with s-like spin": {"all_electron_a_in_HSE06_MHz": -275, "VASP's_error_percent": {"HSE06": 3, "r²SCAN": 15, "PBEsol": 6}}, "with pure p spin": {"all_electron_a_in_HSE06_MHz": -58.8, "VASP's_error_percent": {"HSE06": 5, "r²SCAN": 69, "PBEsol": 19}}, "VASP's_error_in_b_in_HSE06_percent": 2}}, "⁶⁷Zn": {"I": "5/2", "γ/2π_MHz/T": 2.669, "Q_barn": 0.122, "natural_abundance_percent": 4.1, "tests_on_radicals": {"with s-like spin": {"all_electron_a_in_HSE06_MHz": 577, "VASP's_error_percent": {"HSE06": -2, "r²SCAN": -1, "PBEsol": 0}}, "VASP's_error_in_b_in_HSE06_percent": 3}}, "¹¹⁵In": {"I": "9/2", "γ/2π_MHz/T": 9.386, "Q_barn": 0.77, "natural_abundance_percent": 95.71, "tests_on_radicals": {"with s-like spin": {"all_electron_a_in_HSE06_MHz": 3007, "VASP's_error_percent": {"HSE06": -3, "r²SCAN": 0, "PBEsol": 1}}, "with pure p spin": {"all_electron_a_in_HSE06_MHz": -489, "VASP's_error_percent": {"HSE06": -3, "r²SCAN": 2, "PBEsol": -2}}, "VASP's_error_in_b_in_HSE06_percent": 0}}}, "about_the_shells": "No symmetry was imposed on the runs. The approximate point group has those of the crystal's operations that keep the nearby atoms within 0.07 Å (0.2 Å in a flexible network, if its bonds match), and the main spins and their couplings within 15%, in HSE06 or on a mesh if one was run. Spins and tensors are averaged over it, since the supercell and its k-point often have less symmetry than the defect. Where they split like nuclei by more than that, the group found is too low. A shell is the nuclei of one element that lie about as far from the defect's middle and whose principal values match within about 5% of the largest, by symmetry or by chance. Its values are their mean, and its place, neighbours and axis are those of one of them. Only the defect's own atoms, those with the most spin and the most strongly coupled are given, and none that lies nearly as close to the defect's image in the next cell. The values are for one frozen structure, whose spin can be gathered on fewer atoms than ESR finds. A real centre that hops or tunnels between like distortions shows their average, and one on another of the host's sites may differ.", "approximate_point_group": "C1", "shells": [{"nucleus": "¹¹⁹Sn", "count": 1, "role": "the defect's own", "place_Å": "0.87 -0.51 0.07", "from_the_nearest_atom_with_the_most_spin_Å": 2.03, "neighbours": "4 O at 1.96 to 2.14 Å and 1 N at 2.03 Å", "spin_on_each_atom": {"HSE06": -0.007, "DD-PBE0": -0.007, "r²SCAN": -0.008, "PBEsol": -0.005}, "spin_in_its_sphere_in_HSE06": {"s": -0.008, "p": -0.01, "d": 0.004, "f": 0.006}, "isotropic_a_MHz": {"HSE06": 397, "DD-PBE0": 394, "r²SCAN": 405, "PBEsol": 358}, "axial_b_MHz": {"HSE06": 10.7, "DD-PBE0": 10.7, "r²SCAN": 11.3, "PBEsol": 7.79}, "principal_values_in_HSE06_MHz": [419, 389, 384], "axis_of_b_in_HSE06": "0.86 -0.48 0.16"}, {"nucleus": "¹⁴N", "count": 1, "role": "the defect's own and the one with the most spin in HSE06", "place_Å": "-0.87 0.51 -0.07", "neighbours": "1 Ga at 1.92 Å, 1 Zn at 1.98 Å and 1 Sn at 2.03 Å", "spin_on_each_atom": {"HSE06": 0.833, "DD-PBE0": 0.833, "r²SCAN": 0.792, "PBEsol": 0.687}, "spin_in_its_sphere_in_HSE06": {"s": 0.021, "p": 0.545}, "isotropic_a_MHz": {"HSE06": 30.1, "DD-PBE0": 29.7, "r²SCAN": 55.7, "PBEsol": 21.5}, "core's_part_of_a_in_HSE06_MHz": -39.8, "axial_b_MHz": {"HSE06": 38.8, "DD-PBE0": 38.8, "r²SCAN": 37.6, "PBEsol": 32.0}, "principal_values_in_HSE06_MHz": [108, -8.97, -8.43], "axis_of_b_in_HSE06": "-0.07 -0.05 1.00", "quadrupole_coupling_eQVzz/h_MHz": {"HSE06": 4.19, "DD-PBE0": 4.2, "r²SCAN": 3.81, "PBEsol": 3.01}, "η_in_HSE06": 0.47}, {"nucleus": "⁶⁹Ga", "count": 1, "place_Å": "-0.81 2.43 0.12", "from_the_nearest_atom_with_the_most_spin_Å": 1.92, "neighbours": "4 O at 1.86 to 2.23 Å and 1 N at 1.92 Å", "spin_on_each_atom": {"HSE06": -0.008, "DD-PBE0": -0.007, "r²SCAN": -0.009, "PBEsol": -0.006}, "spin_in_its_sphere_in_HSE06": {"s": -0.006, "p": -0.009, "d": 0.003}, "isotropic_a_MHz": {"HSE06": -101, "DD-PBE0": -101, "r²SCAN": -101, "PBEsol": -88.5}, "axial_b_MHz": {"HSE06": -1.19, "DD-PBE0": -1.19, "r²SCAN": -1.58, "PBEsol": -0.66}, "principal_values_in_HSE06_MHz": [-104, -101, -99.5], "axis_of_b_in_HSE06": "-0.01 0.96 0.27", "quadrupole_coupling_eQVzz/h_MHz": {"HSE06": 17.9, "DD-PBE0": 17.9, "r²SCAN": 17.5, "PBEsol": 16.6}, "η_in_HSE06": 0.19}, {"nucleus": "¹⁷O", "count": 1, "place_Å": "-0.76 2.32 -2.10", "from_the_nearest_atom_with_the_most_spin_Å": 2.72, "neighbours": "2 Ga at 1.88 to 2.23 Å and 2 Zn at 1.95 to 1.99 Å", "spin_on_each_atom": {"HSE06": 0.045, "DD-PBE0": 0.045, "r²SCAN": 0.051, "PBEsol": 0.061}, "spin_in_its_sphere_in_HSE06": {"s": 0.002, "p": 0.041}, "isotropic_a_MHz": {"HSE06": -17.9, "DD-PBE0": -17.8, "r²SCAN": -18.7, "PBEsol": -13.7}, "core's_part_of_a_in_HSE06_MHz": 6.61, "axial_b_MHz": {"HSE06": -8.26, "DD-PBE0": -8.23, "r²SCAN": -9.14, "PBEsol": -10.3}, "principal_values_in_HSE06_MHz": [-34.4, -9.72, -9.55], "axis_of_b_in_HSE06": "-0.03 0.85 -0.53", "quadrupole_coupling_eQVzz/h_MHz": {"HSE06": 3.0, "DD-PBE0": 3.01, "r²SCAN": 3.01, "PBEsol": 3.09}, "η_in_HSE06": 0.79}, {"nucleus": "⁶⁷Zn", "count": 1, "place_Å": "-2.53 -0.55 0.16", "from_the_nearest_atom_with_the_most_spin_Å": 1.98, "neighbours": "3 O at 1.95 to 1.99 Å and 1 N at 1.98 Å", "spin_on_each_atom": {"HSE06": 0.004, "DD-PBE0": 0.005, "r²SCAN": 0.008, "PBEsol": 0.015}, "spin_in_its_sphere_in_HSE06": {"s": -0.005, "p": -0.005, "d": 0.012}, "isotropic_a_MHz": {"HSE06": -19.4, "DD-PBE0": -19.3, "r²SCAN": -20.9, "PBEsol": -17.3}, "axial_b_MHz": {"HSE06": -1.38, "DD-PBE0": -1.39, "r²SCAN": -1.86, "PBEsol": -2.44}, "principal_values_in_HSE06_MHz": [-22.2, -18.6, -17.5], "axis_of_b_in_HSE06": "-0.53 0.85 0.02", "quadrupole_coupling_eQVzz/h_MHz": {"HSE06": 6.93, "DD-PBE0": 6.93, "r²SCAN": 7.2, "PBEsol": 7.87}, "η_in_HSE06": 0.62}, {"nucleus": "⁶⁷Zn", "count": 1, "place_Å": "-0.87 0.43 -2.58", "from_the_nearest_atom_with_the_most_spin_Å": 2.52, "neighbours": "4 O at 1.93 to 2.04 Å", "spin_on_each_atom": {"HSE06": 0.017, "DD-PBE0": 0.017, "r²SCAN": 0.021, "PBEsol": 0.03}, "spin_in_its_sphere_in_HSE06": {"s": -0.004, "p": -0.003, "d": 0.018}, "isotropic_a_MHz": {"HSE06": -18.5, "DD-PBE0": -18.5, "r²SCAN": -21.1, "PBEsol": -14.2}, "axial_b_MHz": {"HSE06": 2.37, "DD-PBE0": 2.37, "r²SCAN": 2.96, "PBEsol": 3.67}, "principal_values_in_HSE06_MHz": [-21.5, -20.2, -13.8], "axis_of_b_in_HSE06": "-0.01 -0.08 1.00", "quadrupole_coupling_eQVzz/h_MHz": {"HSE06": 8.55, "DD-PBE0": 8.58, "r²SCAN": 7.88, "PBEsol": 7.28}, "η_in_HSE06": 0.95}, {"nucleus": "¹¹⁵In", "count": 1, "place_Å": "-0.81 0.45 3.24", "from_the_nearest_atom_with_the_most_spin_Å": 3.31, "neighbours": "6 O at 2.13 to 2.25 Å", "spin_on_each_atom": {"HSE06": -0.002, "DD-PBE0": -0.002, "r²SCAN": -0.002, "PBEsol": -0.001}, "spin_in_its_sphere_in_HSE06": {"s": -0.001, "p": -0.001}, "isotropic_a_MHz": {"HSE06": -19.9, "DD-PBE0": -19.6, "r²SCAN": -18.4, "PBEsol": -16.7}, "axial_b_MHz": {"HSE06": -0.28, "DD-PBE0": -0.28, "r²SCAN": -0.33, "PBEsol": -0.11}, "principal_values_in_HSE06_MHz": [-20.5, -19.7, -19.6], "axis_of_b_in_HSE06": "-0.06 -0.23 0.97", "quadrupole_coupling_eQVzz/h_MHz": {"HSE06": 161, "DD-PBE0": 161, "r²SCAN": 153, "PBEsol": 155}, "η_in_HSE06": 0.88}, {"nucleus": "¹⁷O", "count": 1, "place_Å": "-2.42 -0.51 2.15", "from_the_nearest_atom_with_the_most_spin_Å": 2.89, "neighbours": "1 Zn at 1.99 Å and 3 In at 2.16 to 2.17 Å", "spin_on_each_atom": {"HSE06": 0.029, "DD-PBE0": 0.029, "r²SCAN": 0.036, "PBEsol": 0.05}, "spin_in_its_sphere_in_HSE06": {"s": 0.001, "p": 0.026}, "isotropic_a_MHz": {"HSE06": -9.59, "DD-PBE0": -9.57, "r²SCAN": -11.1, "PBEsol": -8.28}, "core's_part_of_a_in_HSE06_MHz": 4.34, "axial_b_MHz": {"HSE06": -5.39, "DD-PBE0": -5.37, "r²SCAN": -6.57, "PBEsol": -8.34}, "principal_values_in_HSE06_MHz": [-20.4, -4.26, -4.13], "axis_of_b_in_HSE06": "-0.50 -0.31 0.81", "quadrupole_coupling_eQVzz/h_MHz": {"HSE06": 0.45, "DD-PBE0": 0.46, "r²SCAN": 0.33, "PBEsol": 0.18}, "η_in_HSE06": 0.79}], "agreement_between_methods": {"about": "Each is against HSE06. The overlap is 1 − Σ|s − s′|/Σ(|s| + |s′|) over all atoms, and is 1 where their spins are the same. The counts and the mean are over the shells above that have a principal value of 5 MHz or more in HSE06, and the mean is of the changes' sizes, in the principal value whose axis lies nearest to that of HSE06's largest. DD-PBE0 has nearly HSE06's share of exact exchange in this host, so their agreement is little test.", "DD-PBE0": {"overlap_of_the_atoms'_spins": 1.0, "shells_with_the_same_sign_of_a": "8 of 8", "same_strongest_shell": true, "mean_change_in_the_largest_principal_value_percent": 1}, "r²SCAN": {"overlap_of_the_atoms'_spins": 0.96, "shells_with_the_same_sign_of_a": "8 of 8", "same_strongest_shell": true, "mean_change_in_the_largest_principal_value_percent": 11}, "PBEsol": {"overlap_of_the_atoms'_spins": 0.86, "shells_with_the_same_sign_of_a": "8 of 8", "same_strongest_shell": true, "mean_change_in_the_largest_principal_value_percent": 12}}, "host_crystal": {"space_group": "P2/m", "primitive_cell_Å": ["6.6346 0.0248 0.0275", "-1.6479 2.8543 0.0000", "1.6985 0.9806 8.6074"], "supercell_matrix": [[-2, -3, 1], [0, 3, -1], [-1, -3, -1]], "nearest_image_Å": 13.2}, "run_times": ["a rough start in PBEsol or PBEsol+U, an HSE06 relaxation, and the couplings in HSE06 and then in the three other methods, in VASP (168 atoms): 7,887 s on 32 vCPUs (AMD EPYC)."]}